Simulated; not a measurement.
{"formula": "AlSbSe4", "space_group": "C2/m", "property": "one free layer's structure and bands, and the energy to peel it off the crystal", "method": {"name": "r²SCAN+rVV10", "program": "dft", "known_error": "In our tests its exfoliation energies lay within the wide scatter of measurements for three crystals and 35% under the one measurement for a fourth, and of gapless layers only graphene has been compared, whose work function it put 0.3 eV too low."}, "notes": ["The layer's values leave out spin–orbit coupling.", "The shortest contact between the crystal's layers is Se–Se.", "The layer was relaxed with about 14 Å of vacuum between its images, keeping its symmetry, and wasn't tested for distortions or unstable vibrations. Its cell is converged to about 0.3% by its stress, with any steps made between relaxations in fixed cells.", "The space group and the ground state are the bulk crystal's, as are the sizes of the errors in the later notes, though their warnings about the method hold for the layer too."], "caution": "Some of these results are doubtful; see the notes after them.", "values": {"exfoliation_energy_meV_per_Å2": 16.6, "exfoliation_energy_meV_per_atom": 66, "exfoliation_energy_from_a_better_stacking_meV_per_Å2": 18.4, "layer_band_gap_eV": 0.0, "layer_band_overlap_eV": 0.21, "layer_work_function_eV": 6.19, "layer_magnetic_order": "none", "layer_thickness_between_outermost_nuclei_Å": 3.15, "layer_strain_when_freed_percent": {"least": -0.7, "greatest": -0.5}, "layer_spacing_in_the_crystal_Å": 6.19, "shortest_contact_between_layers_Å": 3.71}, "structure": {"free_layer": {"layer_group_in_its_standard_setting": "p2/m11", "cell": {"a": 3.691, "b": 6.364, "gamma": 90.0}, "columns": ["element", "x", "y", "height_Å"], "atoms": [["Al", 0.0, 0.0, 0.0], ["Sb", 0.5, 0.5, 0.0], ["Se", 0.0, 0.681, -1.577], ["Se", 0.5, 0.159, -1.49], ["Se", 0.5, 0.841, 1.49], ["Se", 0.0, 0.319, 1.577]], "relaxed_in": "r²SCAN+rVV10"}, "bulk_crystal": {"cell": {"a": 12.52, "b": 3.715, "c": 6.394, "beta": 98.63}, "sites": [["Al", "2a", 0, 0, 0], ["Sb", "2d", 0, 0.5, 0.5], ["Se", "4i", 0.1267, 0, 0.3561], ["Se", "4i", 0.3807, 0, 0.1222]], "relaxed_in": "r²SCAN+rVV10", "starting_structure": "a calculated one from the Alexandria database"}}, "ground_state": {"method": "r²SCAN+rVV10", "program": "dft", "energy_above_hull_meV_per_atom": 67, "magnetic_order": "none"}, "notes_on_the_results": {"notes": ["By an estimate from runs of rigid layers, the crystal would gain 1.8 meV/Å² by sliding its layers to another stacking.", "The layer's bands overlap only slightly, and the method makes gaps too narrow, so the real layer may have one."]}, "run_times": {"this_property": ["r²SCAN+rVV10 single point, 8 runs (6 atoms, 1,485 k-points): 19 to 28 s each on 16 vCPUs (AMD EPYC), summing to 3.2 min.", "r²SCAN+rVV10 single point, 2 runs (6 atoms, 135 k-points, cell with vacuum): 19 to 21 s each on 4 vCPUs (AMD EPYC).", "r²SCAN+rVV10 relaxation in a fixed cell, 4 runs (6 atoms, 135 k-points, cell with vacuum): from 10 s (4 steps) to 12 s (5 steps) on 16 vCPUs (AMD EPYC), summing to 44 s.", "r²SCAN+rVV10 single point with band energies, 2 runs (6 atoms, 135 k-points, cell with vacuum): 10 s (bands at 62 k-points) and 13 s (bands at 168 k-points) on 16 vCPUs (AMD EPYC).", "Together these used 72 vCPU-minutes."]}}